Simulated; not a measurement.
{"formula": "BaSr8In2", "space_group": "C2/m", "property": "magnetic moments under pressure", "method": {"name": "r²SCAN, from cells of slightly less and more volume with the shape and atoms relaxed, at 0 K", "program": "dft", "known_error": "In our tests of r²SCAN on three strongly magnetic metals, the net moment's fall with pressure was within 12% of the measured one in two of them, but three times too small in YFe₂, and in 29 crystals whose d ln m/d ln V was 1 or more, another meta-GGA found no magnetic order in half, and typically differed by a factor of two in the rest."}, "caution": "The crystal's structure or ground state is in some doubt; see the notes after the results.", "values": {"log_moment_slope_with_log_volume": 0.51, "hydrostatic_bulk_modulus_GPa": 13.8}, "structure": {"cell": {"a": 21.634, "b": 5.5, "c": 9.735, "beta": 112.66}, "sites": [["Ba", "2a", 0, 0, 0], ["Sr", "4i", 0.1076, 0, 0.4956], ["Sr", "4i", 0.1847, 0, 0.9388], ["Sr", "4i", 0.3089, 0, 0.698], ["Sr", "4i", 0.4526, 0, 0.269], ["In", "4i", 0.2987, 0, 0.3036]], "relaxed_in": "r²SCAN", "starting_structure": "a calculated one from the Alexandria database"}, "ground_state": {"method": "r²SCAN", "program": "dft", "energy_above_hull_meV_per_atom": 54, "magnetic_order": "ferromagnetic", "kind_of_order_is_decided_in_this_method": false}, "notes_on_the_results": {"notes": ["With 2% less and more volume (steps of 0.02 in ln V), and the shape and atoms relaxed, in the same magnetic order, the pressure changes by +0.29 and −0.27 GPa, which is a bulk modulus of 13.8 GPa. Each 1% of volume changes a by 0.61%, b by 0.07% and c by 0.35%, and the angles too.", "The integral of the spin density's size, which is 0.27 μB per atom, changes by −1.08% when squeezed and by +0.96% when stretched, so d ln m/d ln V is 0.51. The net moment changes by +0.012 and −0.016 μB per formula unit.", "The remaining notes are on the crystal's structure and ground state.", "The magnetic order is undecided, since no order with opposed spins was tried. DFT often gives a metal weak moments that the real one lacks, so this one's may not be real."]}, "run_times": {"this_property": ["r²SCAN relaxation in a fixed cell, 7 runs (11 atoms, 200 k-points, spin-polarised): from 66 s (2 steps) to 2.9 min (4 steps) on 16 vCPUs, summing to 14 min."]}}